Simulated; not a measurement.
{"formula": "YCu4Ga8", "space_group": "I4/mmm", "property": "plasma frequency and Fermi velocity", "method": {"name": "r²SCAN", "program": "The DFT code and BoltzTraP2 26.3.1", "known_error": "In our tests on 28 metals, its plasma frequencies missed the measured ones by 13% in the median and were mostly too high, most of all in the magnets Fe and FeSn, at 1.7 and 2.6 times the measured."}, "notes": ["BoltzTraP2 interpolated the bands from 5019 irreducible k-points. The sums over the Fermi surface are at 300 K, without spin–orbit coupling. The plasma frequency is Drude's, unscreened. All electrons are taken to have one mean free path λ, which isn't calculated. Correlations that make electrons heavier are left out."], "values": {"plasma_frequency_eV": 5.47, "rms_fermi_velocity_1e5_m_per_s": 7.92, "resistivity_times_mean_free_path_1e-16_ohm_m2": 13.8, "lowest_plasma_frequency_eV": 5.41, "highest_plasma_frequency_eV": 5.59, "resistivity_times_mean_free_path_along_best_axis_1e-16_ohm_m2": 13.1, "resistivity_times_mean_free_path_along_worst_axis_1e-16_ohm_m2": 14.2}, "structure": {"cell": {"a": 8.72, "c": 5.211}, "sites": [["Y", "2a", 0, 0, 0], ["Cu", "8f", 0.25, 0.25, 0.25], ["Ga", "8i", 0.3468, 0, 0], ["Ga", "8j", 0.2823, 0.5, 0]], "relaxed_in": "r²SCAN", "starting_structure": "a calculated one from the Alexandria database"}, "ground_state": {"method": "r²SCAN", "program": "dft", "energy_above_hull_meV_per_atom": 57, "magnetic_order": "none"}, "notes_on_the_results": {"notes": ["The plasma frequency is 5.41 eV in the ab plane and 5.59 along c, with a root mean square of 5.47. On their own k-mesh, these sums have 0.28 states per eV and atom at the Fermi level.", "The resistivity times λ is 14.2 × 10⁻¹⁶ Ω m² in the ab plane and 13.1 along c, with a harmonic mean of 13.8."]}, "run_times": {"this_property": ["r²SCAN single point with band energies (13 atoms, 256 k-points, bands at 46 k-points): 40 s on 4 vCPUs (Intel Xeon).", "r²SCAN single point with band energies, 14 runs (13 atoms, 256 k-points): from 15 s (bands at 120 k-points) to 74 s (bands at 1,255 k-points) on 16 vCPUs, summing to 7.7 min.", "BoltzTraP2, band interpolation and Boltzmann transport, 5 runs (13 atoms, 6 bands): from 7 s (46 irreducible k-points) to 35 s (1,765 irreducible k-points) on 4 vCPUs (AMD EPYC), summing to 73 s.", "BoltzTraP2, band interpolation and Boltzmann transport (13 atoms, 6 bands, 5,019 irreducible k-points): 2.0 min on 32 vCPUs (AMD EPYC).", "Together these used 3.3 vCPU-hours."]}}